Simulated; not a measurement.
{"formula": "KSn3Br7", "space_group": "C2/m", "property": "orbital make-up of the electronic states", "method": {"name": "r²SCAN+rVV10, with Löwdin's projections of the states", "program": "our DFT code", "known_error": "In our tests on 61 crystals, our DFT code and VASP agreed within 0.05 eV on a centre and 1 point on a share nine times in ten, but another choice of orbitals often changes a share by 10 to 60% of itself, and typically moves a centre by 0.1 eV, or by 0.3 for an early metal's d and 0.7 for a metal's p."}, "notes": ["Our DFT code projects the states on free atoms' orbitals, made orthogonal by Löwdin's method, and our own script averages over energy, so counts and shares are approximate.", "A shell's centre is the mean energy of the middle 80% of its filled states, over all its element's atoms, and its marks are the means around their 10% and 90% points. Its count includes its share of the bonds, so a formally empty shell has one too.", "Energies are from the valence-band top, and states are counted down to −17 eV. A shell may have gaps between its marks, so its centre is a mean and needn't be a level. Weight in a distant band can pull a mark far out, and the centre too.", "The shares of the highest filled and the lowest empty state are means over any states that are degenerate with them. Those within 0.3 eV can differ, since a flatter band nearby can outweigh that state.", "The rest of the states lies in shells that aren't named, such as most elements' outer s, or in no orbital, as between the atoms. Most metals' empty p shells aren't projected on, so their neighbours' counts and shares take in part of that weight.", "These states are calculated without spin–orbit coupling, which would split Br 4p and Sn 5p.", "The remaining notes are on the crystal's structure and ground state.", "The gap of a halide in r²SCAN+rVV10 is typically 25 to 35% too narrow, by our tests."], "structure": {"cell": {"a": 9.406, "b": 10.955, "c": 7.152, "beta": 106.96}, "sites": [["K", "2a", 0, 0, 0], ["Sn", "2b", 0, 0.5, 0], ["Sn", "4h", 0, 0.2719, 0.5], ["Br", "2c", 0, 0, 0.5], ["Br", "4i", 0.3392, 0, 0.2957], ["Br", "8j", 0.1783, 0.2941, 0.2172]], "relaxed_in": "r²SCAN+rVV10", "starting_structure": "a calculated one from the Alexandria database"}, "values": {"filled_shells": {"K 3p": {"electrons_per_atom": 6.0, "centre_eV": -13.42, "lower_mark_eV": -13.5, "upper_mark_eV": -13.3}, "Sn 5s": {"electrons_per_atom": 2.0, "centre_eV": -5.21, "lower_mark_eV": -7.3, "upper_mark_eV": -0.4}, "Sn 5p": {"electrons_per_atom": 1.4, "centre_eV": null, "lower_mark_eV": null, "upper_mark_eV": -2.1}, "Br 4p": {"electrons_per_atom": 5.4, "centre_eV": -2.41, "lower_mark_eV": -4.3, "upper_mark_eV": -0.9}}, "shares_within_0.3_eV_of_the_valence_band_top_percent": {"Br 4p": 69, "Sn 5s": 28, "Sn 5p": 1, "the rest": 1}, "shares_within_0.3_eV_of_the_conduction_band_bottom_percent": {"Sn 5p": 80, "Br 4p": 9, "the rest": 11}, "shares_of_the_highest_filled_state_percent": {"Br 4p": 70, "Sn 5s": 29, "the rest": 1}, "shares_of_the_lowest_empty_state_percent": {"Sn 5p": 82, "Br 4p": 5, "the rest": 12}}, "ground_state": {"method": "r²SCAN+rVV10", "program": "our DFT code", "energy_above_hull_meV_per_atom": 68, "magnetic_order": "none"}, "notes_on_the_results": {"notes": ["Part of Sn 5p lies far down, among the s bands, which pull its lower mark down to −14.4 eV, and can pull its centre too, which comes out at −4.44 eV, so neither is given as a value.", "The highest energy at which K 3p holds most of the states is −13.33 eV, and the next band begins 6.20 eV above that."]}, "run_times": {"this_property": ["Our DFT code, r²SCAN+rVV10 single point with density of states (11 atoms, 4×4×4 k-mesh, 8×8×8 k-mesh for the density of states): 31 s on 16 vCPUs (Intel Xeon)."]}}